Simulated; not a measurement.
{"formula": "CsGaH3", "space_group": "P-1", "property": "orbital make-up of the electronic states", "method": {"name": "r²SCAN, with Löwdin's projections of the states", "program": "our DFT code", "known_error": "In our tests on 61 crystals, our DFT code and VASP agreed within 0.05 eV on a centre and 1 point on a share nine times in ten, but another choice of orbitals often changes a share by 10 to 60% of itself, and typically moves a centre by 0.1 eV, or by 0.3 for an early metal's d and 0.7 for a metal's p."}, "notes": ["Our DFT code projects the states on free atoms' orbitals, made orthogonal by Löwdin's method, and our own script averages over energy, so counts and shares are approximate.", "A shell's centre is the mean energy of the middle 80% of its filled states, over all its element's atoms, and its marks are the means around their 10% and 90% points. Its count includes its share of the bonds, so a formally empty shell has one too.", "Energies are from the valence-band top, and states are counted down to −12 eV, or −17 for Cs 5p, Ga 4s and Ga 4p. A shell may have gaps between its marks, so its centre is a mean and needn't be a level. Weight in a distant band can pull a mark far out, and the centre too.", "The shares of the highest filled and the lowest empty state are means over any states that are degenerate with them. Those within 0.3 eV can differ, since a flatter band nearby can outweigh that state.", "The empty d shell of Cs isn't projected on, so the other atoms' shares take in part of that weight.", "These states are calculated without spin–orbit coupling, which would split Cs 5p.", "The remaining notes are on the crystal's structure and ground state.", "The gap in r²SCAN is typically 20 to 30% too narrow, by our tests."], "caution": "Some of these results are doubtful; see the notes after them.", "values": {"filled_shells": {"Cs 5p": {"electrons_per_atom": 5.9, "centre_eV": -8.13, "lower_mark_eV": -8.5, "upper_mark_eV": -7.5}, "Ga 4s": {"electrons_per_atom": 1.0, "centre_eV": -6.12, "lower_mark_eV": -7.7, "upper_mark_eV": -3.9}, "Ga 4p": {"electrons_per_atom": 2.3, "centre_eV": -1.57, "lower_mark_eV": -4.8, "upper_mark_eV": -0.2}, "H 1s": {"electrons_per_atom": 1.2, "centre_eV": -2.62, "lower_mark_eV": -6.4, "upper_mark_eV": -1.2}}, "shares_within_0.3_eV_of_the_valence_band_top_percent": {"Ga 4p": 69, "H 1s": 21, "Ga 4s": 6, "the rest": 4}, "shares_within_0.3_eV_of_the_conduction_band_bottom_percent": {"Ga 4s": 19, "Ga 4p": 13, "H 1s": 10, "the rest": 58}, "shares_of_the_highest_filled_state_percent": {"Ga 4p": 70, "H 1s": 23, "Ga 4s": 5, "the rest": 2}, "shares_of_the_lowest_empty_state_percent": {"Ga 4s": 30, "Ga 4p": 7, "H 1s": 3, "the rest": 60}}, "structure": {"cell": {"a": 5.191, "b": 6.033, "c": 7.005, "alpha": 113.98, "beta": 82.21, "gamma": 90.59}, "sites": [["Cs", "2i", 0.2124, 0.1557, 0.298], ["Ga", "2i", 0.4106, 0.407, 0.8343], ["H", "2i", 0.2343, 0.5856, 0.7814], ["H", "2i", 0.2482, 0.1703, 0.8071], ["H", "2i", 0.3649, 0.6942, 0.3705]], "relaxed_in": "r²SCAN", "starting_structure": "a calculated one from the Alexandria database"}, "ground_state": {"method": "r²SCAN", "program": "our DFT code", "energy_above_hull_meV_per_atom": 3, "magnetic_order": "none"}, "notes_on_the_results": {"notes": ["The highest energy at which Cs 5p holds most of the states is −7.87 eV, and the next band begins 0.85 eV above that.", "The rest of the states lies in shells that aren't named, such as most elements' outer s, or in no orbital, as between the atoms. At the conduction-band bottom it is so large that the named shells are a poor description. Most metals' empty p shells aren't projected on, so their neighbours' counts and shares take in part of that weight."]}, "run_times": {"this_property": ["Our DFT code, r²SCAN single point with density of states (10 atoms, 100 k-points, 990-point k-mesh for the density of states): 27 s on 16 vCPUs (Intel Xeon)."]}}